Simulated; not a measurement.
{"formula": "Co2B", "space_group": "I4/mcm", "property": "dilute substitutional solute", "of": {"solute": "F", "on_the_site_of": "B"}, "method": {"name": "r²SCAN supercell, relaxed in a fixed cell and corrected for its strain", "program": "dft", "known_error": "In pure non-magnetic metals, plain r²SCAN missed 22 measured heats of solution by 0.13 eV on average and up to 0.5, 32 changes of volume by 0.6 Å³ and up to 3.8, with transition metals' the worst, and 18 bindings with a vacancy by 0.07 eV and up to 0.2, and all three heats at saturation were 0.3 to 0.7 eV too high; no compound was checked; no magnet was checked in this functional."}, "notes": ["One atom of F took the place of one of B in a ferromagnetic supercell of 96 atoms that repeats every 9.8 Å, and the atoms were relaxed in the fixed cell.", "No site between the atoms was calculated. Each relaxation kept its starting symmetry, so a lower form with less would have been missed. Zero-point motion and the entropy of vibrations are left out.", "The remaining notes are on the crystal's structure and ground state.", "r²SCAN puts the magnetic metals Cr, Fe and Co too low in energy beside many of their compounds, so one that has been made can seem unstable, most of all where that element is among its competing phases.", "r²SCAN can give a metal moments that are too large, or that the real one lacks, and can choose the wrong order."], "structure": {"cell": {"a": 4.92, "c": 4.26}, "sites": [["Co", "8h", 0.1689, 0.6689, 0], ["B", "4a", 0, 0, 0.25]], "relaxed_in": "r²SCAN", "starting_structure": "a measured one from the Crystallography Open Database"}, "values": {"replaces": "B", "heat_of_solution_from_its_element_eV": 1.67, "chemical_potential_of_the_replaced_atom_for_that_heat_from_its_element_eV": -0.57, "heat_of_solution_at_saturation_eV": 5.47, "change_of_volume_Å3_per_solute_atom": 6.5, "solute_moment_μB": 0.1}, "ground_state": {"method": "r²SCAN", "program": "dft", "energy_above_hull_meV_per_atom": 9, "magnetic_order": "ferromagnetic"}, "notes_on_the_results": {"notes": ["Its heat of solution on B is 1.67 eV, counted from F₂ molecules. That is for the growth of the host that favours the solute most, with a chemical potential, counted from the element at 0 K, of −0.57 eV for B, in equilibrium with elemental Co. At saturation the heat on B is 5.47 eV, with chemical potentials, counted from the elements at 0 K, of −3.81 eV for F and −0.57 eV for B, in equilibrium with elemental Co and solid BF₃ from the Materials Project. The higher that is, the less dissolves there. The other elements' sites weren't calculated, and may be cheaper.", "Relaxing moves the nearest atoms: 8 Co by 0.08 Å outwards on average; 2 B by 0.23 Å outwards on average. By the cell's stress and the host's bulk modulus, each atom of F would swell the crystal by 6.5 Å³, or 76% of a mean atom's volume. For the fixed cell's strain, 0.03 eV has been taken off its energy there. For so large a misfit, larger cells changed the heats by up to 0.2 eV in our tests. The F has a moment of 0.11 μB, along the host's. It changes the crystal's net moment by +0.28 μB."]}, "run_times": {"this_property": ["Choice of a supercell: 2 s on 16 vCPUs (Intel Xeon).", "r²SCAN single point, 4 runs (spin-polarised): from 36 s (6 atoms, 3,200 k-points) to 8.8 min (96 atoms, 200 k-points) on 16 vCPUs (AMD EPYC), summing to 11 min.", "r²SCAN relaxation in a fixed cell, 2 runs (96 atoms, 16 k-points, spin-polarised): 92 s (4 steps) and 1.9 min (5 steps) on 16 vCPUs (AMD EPYC).", "Together these used 3.9 vCPU-hours.", "Its runs, timed or not, include those on the perfect crystal, but not any shared ones behind its elements' energies and its competing phases."]}}